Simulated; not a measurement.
{"formula": "RbPbPaO5", "space_group": "C2/c", "property": "effective masses", "method": {"name": "r²SCAN without spin–orbit coupling or phonons, as the bare bands' conductivity masses, averaged over each edge's carriers at 300 K", "program": "The DFT code and BoltzTraP2 26.3.1", "known_error": "We have no test on f bands, whose masses depend strongly on the functional."}, "notes": ["A carrier's mass is the harmonic mean over directions.", "The distance to the next band is the least at one k-point, among the states within 0.1 eV of the edge.", "In reality an actinide's 5f bands are much changed by spin–orbit coupling and by correlation, which are left out, so the figures for any edge that is made of them are only a rough guide.", "The remaining notes are on the crystal's structure and ground state.", "Few compounds of Pa have been made, so a missing competing phase is likelier than usual.", "Where empty 5f levels set the gap, that in r²SCAN can be far narrower than a hybrid functional's, and we haven't tested it against measurement.", "With spin–orbit coupling a gap in r²SCAN is usually too narrow, so it needn't be nearer the real one than the gap without."], "structure": {"cell": {"a": 7.752, "b": 10.45, "c": 8.24, "beta": 113.91}, "sites": [["Rb", "4e", 0, 0.3275, 0.25], ["Pb", "4e", 0, 0.6865, 0.25], ["Pa", "4a", 0, 0, 0], ["O", "4e", 0, 0.0533, 0.25], ["O", "8f", 0.0899, 0.1958, 0.5983], ["O", "8f", 0.2082, 0.4351, 0.9127]], "relaxed_in": "r²SCAN", "starting_structure": "a calculated one from the Alexandria database"}, "values": {"electron_mass_mₑ": 0.99, "electron_masses_by_direction_mₑ": {"at 13° from [101]": 0.71, "along b": 1.2, "at 9° from [10−1]": 1.2}, "electron_density_of_states_mass_mₑ": 0.95, "effective_density_of_conduction_states_at_300_K_per_cm3": 2.3e+19, "conduction_bottom_at": "Γ", "distance_to_the_next_conduction_band_eV": 0.78, "hole_mass_mₑ": 1.6, "hole_masses_by_direction_mₑ": {"along c": 0.61, "along b": 6.0, "normal to the bc plane": 14}, "hole_density_of_states_mass_mₑ": 2.9, "effective_density_of_valence_states_at_300_K_per_cm3": 1.2e+20, "valence_top_at": "Γ", "distance_to_the_next_valence_band_eV": 0.34}, "ground_state": {"method": "r²SCAN", "program": "dft", "energy_above_hull_meV_per_atom": 101, "magnetic_order": "none"}, "run_times": {"this_property": ["r²SCAN single point with band energies, 5 runs (16 atoms, 36 k-points): from 7 s (bands at 54 k-points) to 23 s (bands at 320 k-points) on 16 vCPUs, summing to 60 s.", "BoltzTraP2, band interpolation and Boltzmann transport (16 atoms, 4 bands, 556 irreducible k-points): 5 s on 4 vCPUs (AMD EPYC).", "Together these used 16 vCPU-minutes."]}}